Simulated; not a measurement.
{"property": "capture of carriers at a defect's level", "host": "α-Al₂O₃", "formula": "Al2O3", "space_group": "R-3c", "defect": "C on a site of O next to C on a site of O", "symbol": "C_O–C_O", "level": "(+3/+2)", "series": ["Capture at the levels of C_O–C_O in α-Al₂O₃", "Capture at the (+3/+2) level of C_O in α-Al₂O₃, alone and with a neighbouring defect"], "method": "Every value is calculated by DFT, and not measured, in our plane-wave PAW DFT code. Each is under its method's name: the screened hybrid HSE06; DD-r²SCAN, which is r²SCAN with a share of 1/ε∞ = 0.322 of unscreened exact exchange; the middle-range hybrid HISS; or plain r²SCAN, whose gap is too narrow. The cell has 190 sites, on r²SCAN's lattice, with one mean-value k-point and smooth cutoffs centred on 510 eV (HSE06 and HISS) and 540 eV (DD-r²SCAN and r²SCAN). Each charge's start came from a search of many sites, shapes and spins in r²SCAN and HSE06, on an earlier build. HSE06 relaxed those starts. To find two states that a downhill path joins, one charge's structure is then given the other charge and relaxed. Each method relaxed both states at those spins, and followed each along the line through the minima, with closed shells kept unpolarised. Lower electronic states were searched for at both minima's structures, and not at the other points. The points take a looser SCF tolerance than the default, which moved a test's energy by under 0.2 meV. Where the carrier leaves its orbital on the defect, the difference of the two curves is extended as a straight line. Levels have Kumagai and Oba's correction (Phys. Rev. B 89, 195205), and count from that method's own band edges. The ions beyond the cell are added, as a second vibration that a point charge displaces, to the relaxation energies, Huang–Rhys factors, light, barriers and cross-sections. Cross-sections follow Alkauskas, Yan and Van de Walle (Phys. Rev. B 90, 075202), on each method's anharmonic curves. All take HSE06's electron–phonon coupling with the bands within 26 meV of the edge, uncorrected for the cell's charge, and a point charge's Sommerfeld factor at HSE06's harmonic mean mass. That analysis is by our own code. There is no spin–orbit coupling, dispersion term, vibrational entropy or narrowing of the gap by vibrations.", "lab_check": {"result": "This kind missed most of the marks that were set before it was compared with measurements. Only its levels passed. The figures are HSE06's, mostly for Si, Ge and GaN, and no gate oxide or silicon nitride was checked.", "levels": "Passed in HSE06 and DD-r²SCAN, and missed in the other two. 55 of 57 were found, and missed by 0.13 eV on average (10% of the gap), and by up to 0.67. DD-r²SCAN's missed by 0.13, HISS's by 0.18 and r²SCAN's by 0.28. Differences within a host missed by 0.14 eV, which is 90% of their mean size, though those over 0.2 eV had the right sign in 93% of pairs. The only three in oxides (Ga₂O₃ and ZnO) were all about 0.4 eV too shallow (34 to 71% of their depth). HSE06's gaps of GaN and AlN are 8% too narrow, and the other hybrids' 5 to 16% too wide. Oxides' gaps may be further off.", "relaxation_energies": "Missed. 20 were too large by 0.17 eV on average (53% of the measured mean), as an offset and not a factor, and the other hybrids' were larger still. In GaN about 0.07 eV of that comes from how the measured ones are defined. Changes within a host were good to 28%, and those over 0.1 eV had the right sign in 96% of pairs. Ten phonon energies were 37% too low, largely as they leave out the ions beyond the cell.", "light": "Missed. All 16 energies were too low, by 0.45 eV on average (17%; DD-r²SCAN's missed by 12% and HISS's by 11%) and by up to 1.3 in ZnO, though changes over 0.2 eV within a host all had the right sign. Ten widths in GaN were within 11% on average, but their order was unreliable.", "cross_sections": "Missed badly. 30 of 44 got a value. The 16 that release under three times their relaxation energy were off by a median factor of 10, and by up to 10⁵. The other 14 were off by a median factor of about 6,000, and by up to 10¹⁰ or more, nearly all too low, as were all 7 at attractive centres.", "barriers": "Missed. The cross-sections' own had a value for only 11, which missed by 0.02 eV on average, or as much as their size. Of the 16 classical barriers on the curves, 8 were under 0.1 eV, and the rest were 0.12 to 2.3 eV. So a high barrier or a small cross-section here doesn't show that the real capture is slow."}, "known_error": "A random sample, of 69 levels of 25 defects, was repeated in HSE06 in a cell about twice as large, at one k-point. In gaps over 2 eV the levels moved by 0.3% of the gap on average, the relaxation energies by 1.5% of their mean and the barriers by 5% of theirs. In narrower gaps those were 1.3%, 7% and 27%, the last mostly in a few cases. Cross-sections typically moved under twofold, but at worst by over 10⁵ (in Ge). By the later, fuller set of those repeats, about one in nine distances between the minima, and one in seven Huang–Rhys factors, moved by 10% or more. Searching 26 crossings in all coordinates changed their barriers by about 20% of their mean, and lowered 5 by over 0.1 eV. In a small cell, VASP's HSE06 repeated 172 sums of the two relaxation energies to 0.3% of their mean in the wider gaps, and to 0.5% in the narrower. In one more it ended in another electronic state, and was 55% higher. A barrier that rests on an extended curve is rough. Searching 61 defects again, with three times the random moves, found a lower state at 7 of their 183 stable charges (4%).", "definitions": "Q is the mass-weighted distance along the straight line from the higher charge's minimum (x = 0) to the lower's (x = 1). A charge's relaxation energy is its energy at the other's structure above its own minimum. Its phonon energy is from the cell's curvature along Q about that minimum, and its Huang–Rhys factor counts the phonons in its relaxation. A barrier on the curves is the least classical energy at which the two states meet, with the carrier at its band's edge. Tunnelling or a crossing off the line can make a real activation energy far lower, and a repulsive centre's field adds to it. Marcus's is (released − λ)²/4λ, for the mean relaxation energy λ, where the two are within twofold. A capture is inverted if it releases more than the final charge's relaxation energy. Light's energies are vertical ones, between the level and that band's edge. They're given where they lie in the gap and both charges keep the carrier on the defect, and don't show that it glows. A width is at half height, for a Gaussian. It takes one vibration along the line for all those in the cell, and so is narrower than they would give wherever soft and stiff ones both take part. A cross-section is for direct capture by many phonons alone, into one final structure, and is the coefficient over √(3kT/m), with the density-of-states mass. It leaves out capture through excited or hydrogen-like states, other vibrations, Auger capture and light, so a real one can be far larger. The carrier is taken to be in its band, though many oxides trap holes by themselves. A host's atom between the sites, with an empty site beside it, has sometimes just swung aside by about 1 Å, with its bonds whole. A small v is a vacancy.", "notes_with_values_in_HSE06_unless_they_name_another_method": ["Some of these results are doubtful; see the notes after them."], "band_gap_eV": {"HSE06": 8.11, "DD-r²SCAN": 10.15, "HISS": 9.45, "r²SCAN": 7.15}, "level_above_valence_band_eV": {"HSE06": 0.74, "DD-r²SCAN": 1.7, "HISS": 1.29, "r²SCAN": -0.09}, "distance_between_the_minima_u½Å": {"HSE06": 3.51, "DD-r²SCAN": 3.62, "HISS": 3.63, "r²SCAN": 3.32}, "longest_move_of_an_atom_Å": {"HSE06": 0.67, "DD-r²SCAN": 0.69, "HISS": 0.7, "r²SCAN": 0.63}, "part_of_each_relaxation_energy_from_ions_beyond_the_cell_eV": 0.39, "states": [{"charge": 3, "net_spin_μB": 1, "structure_in_HSE06": "One C lies 0.58 Å from a 4-fold site of O, with 1 C at 1.31 Å, 3 Al at 2.01 to 2.14 Å and 3 O at 2.34 to 2.55 Å. One C lies between the sites, with 1 C at 1.31 Å, 1 O at 1.44 Å and 2 Al at 2.19 to 2.27 Å. A 4-fold site of O is empty, 2.21 Å from the C and 1.40 Å from the C. Those two atoms are 1.31 Å apart.", "relaxation_is_a_rough_one_from_an_extended_curve_in": "HSE06 and r²SCAN", "relaxation_energy_eV": {"HSE06": 1.91, "DD-r²SCAN": 2.16, "HISS": 2.24, "r²SCAN": 1.77}, "phonon_energy_meV": {"HSE06": 85, "DD-r²SCAN": 86, "HISS": 90, "r²SCAN": 72}, "Huang_Rhys_factor": {"HSE06": 21.0, "DD-r²SCAN": 24.0, "HISS": 24.0, "r²SCAN": 23.0}}, {"charge": 2, "net_spin_μB": 0, "structure_in_HSE06": "One C lies 0.37 Å from a 4-fold site of O, with 1 C at 1.25 Å and 4 Al at 2.01 to 2.34 Å. One C lies between the sites, with 1 C at 1.25 Å, 5 Al at 2.07 to 2.57 Å and 4 O at 2.39 to 2.63 Å. A 4-fold site of O is empty, 2.39 Å from the C and 1.22 Å from the C. Those two atoms are 1.25 Å apart.", "relaxation_energy_eV": {"HSE06": 1.96, "DD-r²SCAN": 2.18, "HISS": 2.15, "r²SCAN": 1.97}, "phonon_energy_meV": {"HSE06": 47, "DD-r²SCAN": 49, "HISS": 49, "r²SCAN": 45}, "Huang_Rhys_factor": {"HSE06": 37.0, "DD-r²SCAN": 40.0, "HISS": 39.0, "r²SCAN": 38.0}}], "electron_capture": {"reaction": "C_O–C_O(+3) + e⁻ → C_O–C_O(+2)", "centre": "attractive", "energy_released_eV": {"HSE06": 7.37, "DD-r²SCAN": 8.44, "HISS": 8.15, "r²SCAN": 7.24}, "barrier_on_the_curves_eV": {"HSE06": "over 2.5", "DD-r²SCAN": "over 2.5", "HISS": "over 2.5", "r²SCAN": "over 2.5"}, "Marcus's_barrier_eV": {"HSE06": "over 2.5", "DD-r²SCAN": "over 2.5", "HISS": "over 2.5", "r²SCAN": "over 2.5"}, "emitted_light_eV": {"HSE06": 5.42, "DD-r²SCAN": 6.26, "HISS": 6.0, "r²SCAN": 5.27}, "its_width_at_0_K_eV": {"HSE06": 0.57, "DD-r²SCAN": 0.58, "HISS": 0.58, "r²SCAN": 0.59}, "doubts_on_the_cross_section": "In HSE06 the capture releases over three times its relaxation energy, where one vibration gives far too little, and other routes usually take over. An attractive centre often captures much faster through its hydrogen-like states.", "direct_multiphonon_cross_section_at_300_K_cm²": {"HSE06": "under 1e-24", "DD-r²SCAN": "under 1e-24", "HISS": "under 1e-24", "r²SCAN": "under 1e-24"}, "in_HSE06": {"coupling_eV_per_u½Å": 0.0085, "coupling_taken_at": "C_O–C_O(+3)", "Sommerfeld_factor_at_300_K": 30.0}}, "hole_capture": {"reaction": "C_O–C_O(+2) + h⁺ → C_O–C_O(+3)", "centre": "repulsive", "energy_released_eV": {"HSE06": 0.74, "DD-r²SCAN": 1.7, "HISS": 1.29, "r²SCAN": -0.09}, "barrier_rests_on_an_extended_curve_in": "r²SCAN", "barrier_on_the_curves_eV": {"DD-r²SCAN": 0.08}, "Marcus's_barrier_eV": {"HSE06": 0.18, "DD-r²SCAN": 0.03, "HISS": 0.09, "r²SCAN": 0.51}, "absorbed_light_that_frees_the_carrier_eV": {"HSE06": 2.7, "DD-r²SCAN": 3.89, "HISS": 3.44, "r²SCAN": 1.88}, "doubts_on_the_cross_section": "A point charge overstates the repulsion of so heavy or weakly screened a carrier.", "direct_multiphonon_cross_section_at_300_K_cm²": {"HSE06": "under 1e-24", "DD-r²SCAN": 5.2e-21, "HISS": 4.7e-24, "r²SCAN": "under 1e-24"}, "in_HSE06": {"coupling_eV_per_u½Å": 0.011, "coupling_taken_at": "C_O–C_O(+3)", "Sommerfeld_factor_at_300_K": 5.9e-06}}, "agreement_between_methods": {"the_level_lies": {"in the gap's lower half": "HSE06, DD-r²SCAN and HISS", "outside the gap": "r²SCAN"}, "the_lower_barrier_on_the_curves_is": {"the hole's": "HSE06, DD-r²SCAN, HISS and r²SCAN"}, "the_electron's_capture_is": {"inverted": "HSE06, DD-r²SCAN, HISS and r²SCAN"}, "the_hole's_capture_is": {"not inverted": "HSE06, DD-r²SCAN, HISS and r²SCAN"}, "range_of_λ_among_the_hybrids_as_percent_of_its_mean": 13}, "atoms_in_HSE06": {"orbital_that_takes_the_carrier": "By Löwdin's projections at x = 0.5 and one k-point, which can make like atoms differ, it has 34% on C1 (mostly p), 28% on O1 (mostly p) and 9% on C2 (mostly p), and 2% on the half of the atoms that is furthest from the defect.", "bonds_and_near_distances_that_change_most_Å_from_+3_to_+2": ["O1–C2 1.437 → 2.387", "Al4–C2 2.195 → 2.567", "Al7–C1 2.621 → 2.336", "O1–Al8 2.241 → 1.989", "Al3–C2 2.421 → 2.197", "Al1–C2 2.275 → 2.066"], "columns": "atom | place at x = 0, in Å from the defect's middle | move to x = 1, in Å | moments at x = 0 and 1, in μB | Bader charges likewise", "nearest_atoms": ["C1 | 0.41 0.69 0.78 | 0.15 0.07 0.14 | 0.41 0.00 | -1.00 -0.92", "C2 | -0.47 -0.10 0.21 | 0.51 0.33 -0.30 | 0.11 0.00 | -0.24 -0.85", "O1 | -1.53 -0.59 1.04 | -0.15 -0.19 0.18 | 0.08 0.00 | -1.42 -1.70", "Al1 | 1.69 -0.80 0.35 | 0.04 -0.07 0.03 | 0.03 0.00 | 2.55 2.55", "Al2 | -1.00 0.93 2.23 | -0.05 -0.17 -0.10 | 0.07 0.00 | 2.56 2.57", "Al3 | -0.97 0.94 -1.92 | 0.02 0.00 0.00 | 0.01 0.00 | 2.57 2.57", "Al4 | -0.97 -2.21 -0.12 | -0.03 0.09 0.12 | 0.04 0.00 | 2.56 2.57", "Al5 | 1.55 2.19 -0.23 | 0.03 0.01 -0.05 | 0.03 0.00 | 2.58 2.58", "Al6 | 1.65 -0.57 -2.47 | 0.02 0.03 0.01 | 0.01 0.00 | 2.57 2.58", "O2 | 0.59 -2.05 1.16 | -0.01 0.02 0.00 | 0.02 0.00 | -1.71 -1.72", "O3 | 2.19 0.59 -1.03 | 0.09 0.04 -0.04 | 0.04 0.00 | -1.70 -1.71", "O4 | -0.14 2.33 -1.04 | 0.01 0.05 -0.04 | 0.02 0.00 | -1.71 -1.71", "Al7 | 1.55 2.25 2.54 | -0.06 -0.06 -0.04 | 0.01 0.00 | 2.58 2.58", "Al8 | -0.80 -2.03 2.60 | -0.09 0.04 -0.01 | 0.00 0.00 | 2.58 2.59"]}, "curves_in_HSE06": {"columns": "x | Q in u½Å | the cell's energy in eV above its own minimum, of C_O–C_O(+3) | of C_O–C_O(+2). Brackets mark a point that the curve leaves out, as one charge's electrons are changing their state there or before it, and a dash one that wasn't obtained.", "points": ["-0.36 | -1.26 | 2.674 | 5.185", "-0.29 | -1.01 | 1.453 | 3.771", "-0.21 | -0.72 | 0.617 | 2.724", "-0.17 | -0.58 | 0.363 | 2.366", "0.00 | 0.00 | 0.000 | 1.561", "0.17 | 0.58 | 0.174 | 1.214", "0.33 | 1.17 | 0.480 | 0.923", "0.50 | 1.75 | 0.767 | 0.604", "0.67 | 2.34 | 1.024 | 0.303", "0.83 | 2.92 | 1.248 | 0.084", "1.00 | 3.51 | (1.395) | 0.000", "1.22 | 4.28 | (1.636) | 0.178", "1.40 | 4.91 | (2.069) | 0.624", "1.58 | 5.55 | (2.825) | 1.416", "1.77 | 6.21 | (3.945) | 2.609"]}, "host_crystal": {"primitive_cell_Å": ["-4.7596 0.0000 0.0000", "2.3798 -4.1219 0.0000", "-2.3798 1.3740 4.3321"], "supercell_matrix": [[-2, -3, -1], [0, 2, -1], [3, 0, -1]], "nearest_image_Å": 12.7, "means_over_directions_in_r²SCAN": {"optical_permittivity": 3.1, "static_permittivity": 10.1, "mean_longitudinal_optical_phonon_meV": 108}, "masses_of_one_band_and_valley_in_HSE06": {"electron": {"density_of_states": 0.38, "harmonic_mean": 0.38}, "hole": {"density_of_states": 2.1, "harmonic_mean": 0.9}}}, "notes_on_the_results": {"notes_with_values_in_HSE06_unless_they_name_another_method": ["In C_O–C_O(+3), C has left its site.", "C_O–C_O(+3) is never the lowest charge (a negative U), by at least 0.85 eV: +4 and +2 are equal at 1.59 eV from the valence band's edge.", "In C_O–C_O(+2), C has left its site.", "In HSE06, DD-r²SCAN, HISS and r²SCAN an atom moves by over 0.6 Å, so one straight vibration describes the change only roughly.", "In HISS the carrier changes its orbital on the defect between the minima. The curves keep to one orbital, so barriers beyond that change are less sure.", "In r²SCAN the level lies outside the gap, so one of the two charges would give up its carrier to a band."]}, "run_times": ["HSE06 relaxation and search for lower electronic states in our DFT code, 3 runs (190 atoms): 18 to 22 s each on one H100.", "HSE06 in our DFT code: both charges' relaxations, the points of both curves, and the searches for lower electronic states (190 atoms): 193 s on one H100.", "HSE06 relaxation of the perfect supercell, and band edges in the primitive cell, in our DFT code (190 atoms): 22 s on one H200.", "HSE06 electron–phonon couplings with the band edges in our DFT code (190 atoms): 111 s on one H100.", "DD-r²SCAN in our DFT code: both charges' relaxations, the points of both curves, and the searches for lower electronic states (190 atoms): 243 s on one H100.", "DD-r²SCAN relaxation of the perfect supercell, and band edges in the primitive cell, in our DFT code (190 atoms): 14 s on one H200.", "HISS in our DFT code: both charges' relaxations, the points of both curves, and the searches for lower electronic states (190 atoms): 273 s on one H100.", "HISS relaxation of the perfect supercell, and band edges in the primitive cell, in our DFT code (190 atoms): 28 s on one H200.", "r²SCAN in our DFT code: both charges' relaxations, the points of both curves, and the searches for lower electronic states (190 atoms): 634 s on 32 vCPUs (Intel Xeon 6975P-C).", "r²SCAN relaxation of the perfect supercell, and band edges in the primitive cell, in our DFT code (190 atoms): 12 s on 32 vCPUs (AMD EPYC)."]}